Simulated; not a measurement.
{"formula": "Tl2TbBiSe4", "space_group": "P2/m", "property": "Bader charges", "method": {"name": "r²SCAN+rVV10, with Bader's analysis of the density", "program": "our DFT code", "known_error": "In our tests on ten compounds of lanthanides with 4f in the core, our DFT code's charge on the lanthanide was 0.03 to 0.08 e higher than VASP's, and no other element's differed by more."}, "notes": ["Sites are numbered by element in the order of the structure's list, and are given only where an element's atoms differ by 0.05 e or more.", "A Bader charge is not an oxidation state: in a salt it's usually smaller, and in an alloy it also counts how the atoms share the space.", "Our own script averages the atoms' charges, and gives any maximum of the density on a bond between two like atoms of a non-metal or metalloid to those atoms.", "The values leave out spin–orbit coupling.", "The remaining notes are on the crystal's structure and ground state.", "Tb is calculated as trivalent, with its 4f electrons held in the core, so their moment and levels are left out. Its PAW file is pslibrary's, regenerated with an added f projector that was set by agreement with VASP.", "The ground state leaves out spin–orbit coupling, which may narrow or close its gap.", "Without spin–orbit coupling, the gap in r²SCAN+rVV10 of a compound of Pb, Bi or Po can be far wider than the real one, as it is in PbTe and Bi₂Te₃."], "caution": "The crystal's structure or ground state is in some doubt; see the notes after the results.", "structure": {"cell": {"a": 7.298, "b": 4.191, "c": 7.995, "beta": 107.59}, "sites": [["Tl", "1a", 0, 0, 0], ["Tl", "1e", 0.5, 0.5, 0], ["Tb", "1f", 0, 0.5, 0.5], ["Bi", "1g", 0.5, 0, 0.5], ["Se", "2m", 0.2306, 0, 0.7094], ["Se", "2n", 0.2555, 0.5, 0.2861]], "relaxed_in": "r²SCAN+rVV10", "starting_structure": "a calculated one from the Alexandria database"}, "values": {"mean_charges_e": {"Tl": 0.56, "Tb": 1.87, "Bi": 1.17, "Se": -1.04}, "charges_of_unlike_sites_e": {"Se1": -1.1, "Se2": -0.98}, "mean_basin_volumes_Å3": {"Tl": 30.5, "Tb": 17.2, "Bi": 23.6, "Se": 32.8}}, "ground_state": {"method": "r²SCAN+rVV10", "program": "our DFT code", "energy_above_hull_meV_per_atom": 3, "magnetic_order_without_4f_moments": "none"}, "notes_on_the_results": {"notes": ["The remaining notes are on the crystal's structure and ground state.", "A further run in VASP shows that spin–orbit coupling may open, close or invert a gap in the ground state."]}, "run_times": {"this_property": ["Our DFT code, r²SCAN+rVV10 single point with Bader charges (8 atoms, 168 k-points): 24 s on 4 vCPUs (AMD EPYC)."]}}